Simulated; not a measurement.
{"formula": "Ba4Te3", "space_group": "R-3m", "property": "Bader charges", "method": {"name": "r²SCAN+rVV10, with Bader's analysis of the density", "program": "our DFT code", "known_error": "In our tests on over 100 crystals, our DFT code's and VASP's mean charges of an element differed by 0.01 e in the median, and by about 0.3 e at most, in perchlorates, where our DFT code's match a calculation with all the electrons."}, "notes": ["Sites are numbered by element in the order of the structure's list, and are given only where an element's atoms differ by 0.05 e or more.", "A Bader charge is not an oxidation state: in a salt it's usually smaller, and in an alloy it also counts how the atoms share the space.", "Our own script averages the atoms' charges, and gives any maximum of the density on a bond between two like atoms of a non-metal or metalloid to those atoms.", "Electrons between the atoms, as in an electride, count as an atom's unless the density has a maximum there.", "The values leave out spin–orbit coupling."], "values": {"mean_charges_e": {"Ba": 1.2, "Te": -1.46}, "charges_of_unlike_sites_e": {"Ba1": 1.02, "Ba2": 1.38}, "mean_basin_volumes_Å3": {"Ba": 38.1, "Te": 56.5}, "electrons_outside_the_atoms_per_formula_unit": 0.43}, "structure": {"cell": {"a": 4.901, "c": 48.668}, "sites": [["Ba", "6c", 0, 0, 0.1253], ["Ba", "6c", 0, 0, 0.3748], ["Te", "3a", 0, 0, 0], ["Te", "6c", 0, 0, 0.2489]], "relaxed_in": "r²SCAN+rVV10", "starting_structure": "a calculated one from the Alexandria database"}, "ground_state": {"method": "r²SCAN+rVV10", "program": "our DFT code", "energy_above_hull_meV_per_atom": 53, "magnetic_order": "none"}, "notes_on_the_results": {"notes": ["The density has maxima away from the nuclei, whose 0.43 electrons per formula unit belong to no atom.", "The basins leave out 5% of the cell, where the density is under 0.001 electrons per bohr³ or belongs to no atom.", "The remaining notes are on the crystal's structure and ground state.", "Another structure of this formula, one from Alexandria in space group R-3m, which starts out like the crystal and relaxes to a lower minimum, lies 6 meV per atom below the crystal."]}, "run_times": {"this_property": ["Our DFT code, r²SCAN+rVV10 single point with Bader charges (7 atoms, 256 k-points): 28 s on 4 vCPUs (AMD EPYC)."]}}